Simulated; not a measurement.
{"formula": "Zr2Ti2In", "space_group": "I4/mmm", "property": "electric field gradients and quadrupole couplings", "method": {"name": "r²SCAN", "program": "dft", "known_error": "In our tests on 74 crystals, 83 quadrupole couplings of various elements lay typically 10% from the measured ones, and within 25% four times in five, though small ones can be far off."}, "notes": ["The gradients are for atoms at rest. Vzz is the tensor's principal value of largest size. A coupling is the size of eQVzz/h, for the isotope's tabulated quadrupole moment Q (Stone, IAEA, INDC(NDS)-0833, 2021).", "Spin–orbit coupling is left out, which can move the gradients at and beside In. In our tests it moved some heavy elements' by next to nothing, and Bi's in Bi₂Se₃ by over half."], "caution": "Some of these results are doubtful; see the notes after them.", "structure": {"cell": {"a": 3.049, "c": 22.048}, "sites": [["Zr", "4e", 0, 0, 0.3913], ["Ti", "4e", 0, 0, 0.2067], ["In", "2a", 0, 0, 0]], "relaxed_in": "r²SCAN", "starting_structure": "a calculated one from the Alexandria database"}, "values": {"sites": {"Zr": {"Vzz_1e21_V_per_m2": -0.83, "asymmetry": 0.0, "isotope": "91Zr", "quadrupole_coupling_size_MHz": 3.52, "highest_NQR_line_MHz": 1.06}, "Ti": {"Vzz_1e21_V_per_m2": -0.14, "asymmetry": 0.0, "isotope": "49Ti", "quadrupole_coupling_size_MHz": 0.832, "highest_NQR_line_MHz": 0.178}, "In": {"Vzz_1e21_V_per_m2": -14.4, "asymmetry": 0.0, "Vzz_axis": "along c", "isotope": "115In", "quadrupole_coupling_size_MHz": 269, "highest_NQR_line_MHz": 44.8}}}, "ground_state": {"method": "r²SCAN", "program": "dft", "energy_above_hull_meV_per_atom": 87, "magnetic_order": "none"}, "notes_on_the_results": {"notes": ["By Löwdin's projections, In's p orbital along the axis of Vzz holds 0.97 electrons, and the two across it 0.72 each on average. These counts move charge from anions to cations, so they compare only between sites with like neighbours, and to about 0.03 electron. In our tests such counts followed large changes of a gradient, but not always those of about 10%.", "At Zr and Ti, a coarser mesh of k-points may change the gradient by up to a quarter, or by 0.04 × 10²¹ V/m² where it is small."]}, "run_times": {"this_property": ["r²SCAN single point with electric field gradients, 2 runs (5 atoms): 39 s (3,872 k-points) and 40 s (2,048 k-points) on 4 vCPUs (Intel Xeon).", "r²SCAN single point (5 atoms, 1,024 k-points): 22 s on 4 vCPUs (Intel Xeon).", "Together these used 6.7 vCPU-minutes."]}}